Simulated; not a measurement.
{"formula": "C2H12F6N2O6P2U2", "space_group": "P-1", "property": "surface energy and band edges", "of": {"face": "(1 -1 1)", "termination": "OH (out of O3H2F3), with half a plane of P at 0.86 Å, O2HF3 (out of O3H2F3) at 1.70 Å and 2 H at 2.06 Å beneath it as cut"}, "method": {"name": "r²SCAN+rVV10 on a slab", "program": "dft"}, "notes": ["The cut isn't flat, but goes round some atoms.", "The cut breaks 2.6 U–F (2.41 Å) and 2.6 U–O (2.39 Å) bonds per nm², besides 2.6 H···O (1.89 Å) hydrogen bonds, for the two new faces together.", "The slab is bare and stoichiometric. A learned potential (PET-OMat) chose its cut and starting positions, from which r²SCAN+rVV10 relaxed it, with its middle held.", "The values leave out spin–orbit coupling.", "The remaining notes are on the crystal's structure and ground state.", "A partly filled 5f shell has several states in r²SCAN, and a calculation can end in one that is up to 0.1 eV per atom above the lowest, with another gap and another ranking of the magnetic orders.", "The ground state's moments on uranium are the spins alone, without the orbital moments that spin–orbit coupling brings. The real moments on uranium, and their order, may be quite different, or they may vanish.", "r²SCAN puts the filled 5f levels of uranium too high and the empty ones too low, so the real gap may be much wider than r²SCAN's.", "With spin–orbit coupling a gap in r²SCAN+rVV10 is usually too narrow, so it needn't be nearer the real one than the gap without.", "r²SCAN+rVV10 can choose the wrong magnetic order, or give one to a crystal that really has none."], "caution": "Some of these results are doubtful; see the notes after them.", "structure": {"cell": {"a": 6.305, "b": 7.205, "c": 7.768, "alpha": 90.41, "beta": 106.42, "gamma": 110.98}, "sites": [["N", "2i", 0.0955, 0.4336, 0.3087], ["H", "2i", -0.05, 0.2752, 0.4973], ["H", "2i", 0.0135, 0.3168, 0.2067], ["H", "2i", 0.1192, 0.5663, 0.2529], ["H", "2i", 0.2323, 0.6141, 0.6502], ["H", "2i", 0.2639, 0.4394, 0.3755], ["H", "2i", 0.3766, 0.1069, 0.4382], ["U", "2i", 0.4126, 0.2249, 0.8939], ["C", "2i", 0.0522, 0.5921, 0.5683], ["P", "2i", 0.2315, 0.0023, 0.2676], ["O", "2i", 0.0232, 0.0787, 0.7214], ["O", "2i", 0.2634, 0.156, 0.1329], ["O", "2i", 0.3115, 0.8321, 0.2356], ["F", "2i", 0.2805, 0.4904, 0.9556], ["F", "2i", 0.3128, 0.879, 0.8835], ["F", "2i", 0.4185, 0.3893, 0.6597]], "relaxed_in": "r²SCAN+rVV10", "starting_structure": "a measured one from the Crystallography Open Database", "slab": {"atoms": 96, "thickness_A": 12.0, "surface_cell": {"a": 7.69, "b": 10.56, "gamma": 74.7}}}, "values": {"surface_energy_J_per_m2": null, "ionisation_energy_eV": null, "electron_affinity_eV": null}, "ground_state": {"method": "r²SCAN+rVV10", "program": "dft", "energy_above_hull_meV_per_atom": 40, "magnetic_order": "ferromagnetic", "kind_of_order_is_decided_in_this_method": false}, "notes_on_the_results": {"notes": ["More than 3.5 Å below the face, neighbouring atoms move 0.5 Å against each other as the slab relaxes, so it may no longer be a piece of this crystal. So its figures are unreliable, and none is given as a value.", "The remaining notes are on the crystal's structure and ground state.", "The magnetic order is undecided, since the lowest states are too close to rank with confidence.", "The gap depends on the order: in r²SCAN+rVV10 and on the same k-points, another state, with opposed spins and no net moment, has a gap that is 0.05 eV wider."], "on_the_method": {"known_error": "None applies, since it gives no value."}}, "run_times": {"this_property": ["The learned potential PET-OMat, first guess at the structure, which DFT may not use (32 atoms): 14 s on 4 vCPUs (AMD EPYC).", "The learned potential PET-OMat, screening and relaxations of candidate slabs, 4 runs: from 3.8 min (at most 96 atoms, 1 face) to 17 min (at most 96 atoms, 13 faces) on 16 vCPUs, summing to 33 min.", "r²SCAN+rVV10 relaxation in a fixed cell, 5 runs (spin-polarised, cell with vacuum): from 4.2 min (96 atoms, 9 k-points, 9 steps) to 15 min (160 atoms, 9 k-points, 8 steps) on 16 vCPUs (Intel Xeon), summing to 39 min.", "r²SCAN+rVV10 single point, 10 runs (spin-polarised): from 31 s (32 atoms, 108 k-points) to 6.6 min (160 atoms, 16 k-points, cell with vacuum) on 16 vCPUs (Intel Xeon), summing to 27 min.", "r²SCAN+rVV10 single point with band energies, 4 runs (spin-polarised): from 13 s (32 atoms, 24 k-points, bands at 1 k-point) to 7.5 min (160 atoms, 16 k-points, bands at 20 k-points, cell with vacuum) on 16 vCPUs (Intel Xeon), summing to 15 min.", "HSE06 single point, 2 runs (32 atoms, 24 k-points, spin-polarised): 7.3 to 7.4 min each on 16 vCPUs (Intel Xeon).", "PBEsol+U single point, 2 runs (32 atoms, 12 k-points, spin-polarised): 14 to 79 s each on 4 vCPUs (AMD EPYC).", "PBEsol+U search for the lowest filling of the orbitals (32 atoms, 12 k-points, spin-polarised, light settings): 83 s on 4 vCPUs (AMD EPYC).", "HSE06 single point, unfinished, 2 runs (96 atoms, 6 k-points, spin-polarised, cell with vacuum): 7.7 to 8.0 h each on 16 vCPUs (Intel Xeon).", "HSE06 single point, with its SCF unconverged (96 atoms, 6 k-points, spin-polarised, cell with vacuum): 18 min on 16 vCPUs (Intel Xeon).", "Together these used 291 vCPU-hours.", "These runs were for 3 cuts of its faces together."]}}